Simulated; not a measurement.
{"series": "Guests making the same hops into vacancies of amorphous ZrB₂, in which only the guest changes", "guest": "Pt", "host": "amorphous ZrB₂", "what": "One Pt atom on a site of Zr, hopping into a vacancy of that site's element beside it. A real glass needn't diffuse by vacancies, which can close up, above all when it's warm.", "method": "Plane-wave PAW DFT in our DFT code, in neutral cells at the host's own lattice, with a Gaussian smearing of 0.1 eV and no vibrational terms. r²SCAN relaxed the atoms to about 0.025 eV/Å, and ran climbing-image elastic bands to 0.06, at the one k-point (¼, ¼, ¼) and without the program's default test that a top has only one unstable direction. Its energies are single points with a search for lower electronic states, on a shifted 2×2×2 mesh, with a smooth cutoff centred on 570 eV, and are extrapolated to no smearing. PBEsol and RPBE have the same structures, scaled to the host's volume in that functional, with no relaxation or search of their own, so a very low barrier can come out negative. They start from r²SCAN's state, or for a foreign guest from V to Ni afresh, with a moment on it.", "search": "The learned potential PET-MAD-S 1.6 tried 24 random vacancies, each with up to three of its nearest like atoms. 23 stayed open at both ends of a hop with a barrier, and each took its easiest such hop. r²SCAN ran 12 of them for the host's own atom, and these are among those that it confirmed. So they aren't a fair sample of all its sites, and probably favour that atom over a guest. A guest starts from that atom's band. The potential also relaxed three bowed paths for it, and r²SCAN ran the lowest that went another way, if that was about as low. Other neighbours' hops, and the vacancy's way back round the guest, weren't tried.", "definitions": "The substitution energy is that of exchanging a host atom for the guest, with both elements as reservoirs. It and the binding count from any lower state to which the host relaxed once its atom was put back (host_settled_by_eV). A vacancy's formation energy is against its own element too. The binding is positive where the guest makes the vacancy cheaper to form. The barrier is the path's top over its start. The activation over the host's own atom is the guest's barrier, less that atom's on the same hop and less the binding. An element's reference is its crystal, relaxed in each functional: face-centred cubic Pt; hexagonal close-packed Zr. A rate is (kT/h) exp(−barrier/kT), with that prefactor assumed, for a guest that is already at the start. It ignores the hop back, and so is no rate of diffusion. Neighbours lie within 0.45 Å of the sum of the two covalent radii. Charges and volumes are Bader's, and are null where the program warned of unstable basins at or beside the guest, and for Be, whose charges proved erratic. Moments are Hirshfeld's, and in a host that is otherwise no magnet a small one on the cell alone may be an artefact. atoms_near lists those within 3.6 Å of the guest, by their x, y and z from it in Å. band is at the one k-point, and gives each image's distance of the guest from its start in Å, and its energy in eV. Of the other bands, an unfinished one was usually stopped as too high, so its top is no saddle, and one to no well ends under 0.05 eV below its top. band's_warnings are the program's own codes. estimated_change_at_a_relaxed_volume_eV comes from the pressures and the bulk modulus, and isn't included in any value.", "lab_check": "This sort of host hasn't been checked. In metallic glasses, changes between guests in the main method's mean activation over the host's own atom missed those in measured activation energies of diffusion by 105% of their size.", "known_errors": "Sites differ, and one guest's barriers in one host scatter by a median 60% of their mean. A missed path leaves a barrier too high. Twice as many bowed paths from another seed moved 48 barriers by a mean of 0.000 eV (0.0% of their mean size). Going from the one k-point to the mesh moved 1309 barriers of voids and vacancies by a mean of 0.05 eV (5% of their mean size), and a 3×3×3 mesh then moved 16 voids' barriers by a mean of 0.02 eV (1% of their mean size). VASP's r²SCAN, on the same structures, differed from 23 barriers by a mean of 0.005 eV (0.5% of their mean size). The test of a top's order left 13 voids' barriers unchanged, 12 of them in metallic glasses. Three more, in trial cells of nitrides, gave no comparison, as the repeat found a lower start. No larger cell was tried.", "the_host": {"cells": "3 periodic cells with no surface, chosen from four or five for a low energy and no strong Bragg peak, though so small a cell can be partly ordered or demixed. Learned potentials quenched them from the melt (NEP89, under 1 GPa, at about 9 and 40 K/ps). The learned PET-MAD-S 1.6 annealed each briefly and kept whichever of 600 or more local disturbances, swaps of unlike atoms among them, lowered it, and r²SCAN relaxed it to about zero stress. Such a glass can still settle further, and a deposited film can be more porous, less pure or crystalline.", "atoms_in_a_cell": {"B": 80, "Zr": 40}, "in_r²SCAN_without_spin": {"density_g_cm3": 5.58, "one_cell's_rough_bulk_modulus_GPa": 190, "states_at_the_Fermi_level_per_eV_and_atom": 0.25, "mean_Bader_charges_e": {"B": -0.79, "Zr": 1.57}}}, "over_the_hops": {"on_Zr_sites": {"substitution_energy_eV": {"count": 4, "mean": {"r²SCAN": 1.61, "PBEsol": 1.68, "RPBE": 1.52}, "r²SCAN's_range": [0.8, 2.43], "r²SCAN's_standard_error": 0.37, "methods'_agreement_beyond_0.05_eV": {"on_each_member's_sign": {"agree": 4, "disagree": 0}, "on_each_pair's_order": {"agree": 6, "disagree": 0}}}, "binding_to_the_vacancy_eV": {"count": 4, "mean": {"r²SCAN": 0.4, "PBEsol": 0.4, "RPBE": 0.39}, "r²SCAN's_range": [-0.28, 0.83], "r²SCAN's_standard_error": 0.26, "methods'_agreement_beyond_0.05_eV": {"on_each_member's_sign": {"agree": 4, "disagree": 0}, "on_each_pair's_order": {"agree": 5, "disagree": 0, "too_close_to_tell": 1}}}, "barrier_eV": {"count": 4, "mean": {"r²SCAN": 1.14, "PBEsol": 1.19, "RPBE": 1.08}, "r²SCAN's_range": [0.99, 1.35], "r²SCAN's_standard_error": 0.07, "methods'_agreement_beyond_0.05_eV": {"on_each_member's_sign": {"agree": 4, "disagree": 0}, "on_each_pair's_order": {"agree": 4, "disagree": 1, "too_close_to_tell": 1}}}, "activation_over_the_host's_own_atom_eV": {"count": 4, "mean": {"r²SCAN": -0.55, "PBEsol": -0.61, "RPBE": -0.64}, "r²SCAN's_range": [-1.36, 0.77], "r²SCAN's_standard_error": 0.46, "methods'_agreement_beyond_0.05_eV": {"on_each_member's_sign": {"agree": 4, "disagree": 0}, "on_each_pair's_order": {"agree": 5, "disagree": 0, "too_close_to_tell": 1}}}}}, "hops": [{"hop": 1, "cell": 1, "between_sites_of": "Zr", "barrier_eV": {"r²SCAN": 1.1, "PBEsol": 1.27, "RPBE": 1.07}, "end_over_start_eV": {"r²SCAN": 0.11, "PBEsol": 0.19, "RPBE": 0.17}, "substitution_energy_eV": {"r²SCAN": 1.96, "PBEsol": 1.99, "RPBE": 1.79}, "binding_to_the_vacancy_eV": {"r²SCAN": 0.83, "PBEsol": 0.84, "RPBE": 0.8}, "activation_over_the_host's_own_atom_eV": {"PBEsol": -0.77, "RPBE": -0.84}, "barrier_of_the_host's_own_atom_eV": {"r²SCAN": 1.09, "PBEsol": 1.2, "RPBE": 1.11}, "vacancy's_formation_energy_with_no_guest_eV": {"r²SCAN": 4.15, "PBEsol": 4.43, "RPBE": 3.87}, "log10_of_the_hop's_rate_per_s": {"100 °C": {"r²SCAN": -1.9, "PBEsol": -4.2, "RPBE": -1.6, "spread": 2.6}, "400 °C": {"r²SCAN": 4.9, "PBEsol": 3.6, "RPBE": 5.1, "spread": 1.5}}, "in_r²SCAN": {"with_no_vacancy": {"distance_from_the_site_Å": 0.6, "neighbours": {"B": {"count": 5, "shortest_Å": 2.31, "mean_Å": 2.42}, "Zr": {"count": 6, "shortest_Å": 2.71, "mean_Å": 3.08}}, "charge_e": -0.72, "volume_Å³": 20.3, "moment_μB": 0.0}, "at_the_start": {"neighbours": {"B": {"count": 5, "shortest_Å": 2.19, "mean_Å": 2.37}, "Zr": {"count": 5, "shortest_Å": 2.84, "mean_Å": 3.12}}, "charge_e": -0.58, "volume_Å³": 21.0, "moment_μB": 0.0, "atoms_near": "B 1.71 0.32 -1.34; B -1.73 1.48 0.11; B -1.24 -0.81 -1.74; B 0.88 0.64 2.27; B 2.22 -1.22 -0.55; B -0.56 -2.36 -1.15; Zr -0.03 2.63 1.07; B 1.16 -2.59 -0.65; Zr 1.32 -1.87 1.96; Zr 2.81 0.92 0.73; B -2.30 -1.82 -0.84; Zr 0.93 -1.30 -2.82; B -2.27 1.69 1.83; B 2.40 1.83 -1.52; B -1.59 2.96 -0.82; Zr -3.43 -0.14 0.51; B -2.85 1.67 -1.09; B -0.03 -3.51 0.22; B 0.34 -0.39 3.53"}, "at_the_top": {"neighbours": {"B": {"count": 3, "shortest_Å": 2.03, "mean_Å": 2.12}, "Zr": {"count": 3, "shortest_Å": 2.86, "mean_Å": 3.07}}, "charge_e": -0.56, "volume_Å³": 21.9, "moment_μB": 0.0, "atoms_near": "B -0.86 -1.40 -1.20; B -1.48 1.27 0.94; B 2.08 -0.14 -0.61; B -1.06 2.48 -0.22; B -2.40 1.22 -0.40; Zr 0.47 2.19 1.77; B -0.13 -2.83 -0.47; B -1.87 -2.38 -0.13; Zr 1.36 -1.76 -2.14; B -0.93 -0.77 -2.85; B 2.66 -1.69 0.15; B 2.84 1.36 -0.83; B 2.32 0.53 -2.24; Zr -2.99 -0.59 1.21; B 1.40 0.24 3.05; B 0.61 3.30 -0.35; B 1.60 -3.04 0.02; B -1.86 1.30 2.58; B 2.28 2.70 0.10; Zr 3.25 0.45 1.42"}, "moving_most_across_the_top": "the guest", "at_the_end": {"neighbours": {"B": {"count": 7, "shortest_Å": 2.1, "mean_Å": 2.34}, "Zr": {"count": 5, "shortest_Å": 2.93, "mean_Å": 3.1}}, "charge_e": -0.7, "volume_Å³": 18.8, "moment_μB": 0.0}, "jump_Å": 2.49, "neighbours_left_behind": 6, "other_atoms_that_moved_over_1_Å": [], "band": [[0.0, 0.0], [0.4, 0.47], [0.9, 1.2], [1.5, 0.62], [1.9, 0.47], [2.3, 0.24], [2.5, 0.13]], "moved_with_spin": false, "rise_in_the_cell's_pressure_from_start_to_top_GPa": 0.72, "estimated_change_at_a_relaxed_volume_eV": {"barrier": 0.03}}}, {"hop": 2, "cell": 1, "between_sites_of": "Zr", "doubts": ["At the start, the guest lies over 1 Å from its place in the hop of the host's own atom."], "barrier_eV": {"r²SCAN": 1.12, "PBEsol": 1.03, "RPBE": 1.03}, "end_over_start_eV": {"r²SCAN": 0.89, "PBEsol": 0.89, "RPBE": 0.86}, "substitution_energy_eV": {"r²SCAN": 2.43, "PBEsol": 2.68, "RPBE": 2.32}, "binding_to_the_vacancy_eV": {"r²SCAN": 0.78, "PBEsol": 0.72, "RPBE": 0.71}, "activation_over_the_host's_own_atom_eV": {"r²SCAN": -1.36, "PBEsol": -1.64, "RPBE": -1.4}, "barrier_of_the_host's_own_atom_eV": {"r²SCAN": 1.7, "PBEsol": 1.94, "RPBE": 1.72}, "vacancy's_formation_energy_with_no_guest_eV": {"r²SCAN": 3.8, "PBEsol": 4.2, "RPBE": 3.57}, "log10_of_the_hop's_rate_per_s": {"100 °C": {"r²SCAN": -2.3, "PBEsol": -1.0, "RPBE": -1.0, "spread": 1.3}, "400 °C": {"r²SCAN": 4.7, "PBEsol": 5.5, "RPBE": 5.5, "spread": 0.8}}, "in_r²SCAN": {"with_no_vacancy": {"distance_from_the_site_Å": 0.9, "neighbours": {"B": {"count": 4, "shortest_Å": 2.17, "mean_Å": 2.33}, "Zr": {"count": 6, "shortest_Å": 2.86, "mean_Å": 3.09}}, "charge_e": -0.88, "volume_Å³": 20.8, "moment_μB": 0.0}, "at_the_start": {"neighbours": {"B": {"count": 5, "shortest_Å": 2.14, "mean_Å": 2.27}, "Zr": {"count": 5, "shortest_Å": 2.96, "mean_Å": 3.21}}, "charge_e": -0.81, "volume_Å³": 22.5, "moment_μB": 0.0, "atoms_near": "B 0.86 1.73 0.92; B -0.33 -2.15 0.14; B 1.42 -1.59 -0.61; B -0.92 0.39 1.98; B -0.44 -1.15 2.27; Zr 0.77 2.55 -1.29; B 1.02 -1.70 -2.26; B 0.02 2.16 2.23; Zr 2.68 0.20 -1.79; Zr -0.14 0.16 -3.26; Zr -1.99 -1.93 -1.76; Zr -2.76 -1.45 1.09; B -0.55 -2.73 1.80; B -2.55 0.92 1.98; B 0.39 -3.08 -1.27; B -2.50 0.55 -2.20; B 2.30 2.53 0.67; B 3.14 -1.55 -0.11; B -1.60 2.08 -2.40; B -3.50 0.06 -0.78"}, "at_the_top": {"neighbours": {"B": {"count": 5, "shortest_Å": 2.13, "mean_Å": 2.32}, "Zr": {"count": 3, "shortest_Å": 2.84, "mean_Å": 3.12}}, "charge_e": -0.51, "volume_Å³": 21.7, "moment_μB": 0.0, "atoms_near": "B -0.05 -1.62 -1.38; B -1.71 -1.18 0.68; B -0.84 2.04 0.29; B 1.66 -1.64 -0.82; B 0.74 2.46 0.05; B -1.51 1.60 1.65; Zr 1.22 0.13 -2.56; B 0.21 2.21 1.78; B 2.23 -1.63 0.94; B -2.36 -0.14 1.85; B 1.85 2.24 -1.19; B -2.10 -2.30 -0.56; Zr -0.75 2.47 -1.97; Zr 0.17 -3.23 0.40; B 1.30 -1.95 2.54; B -0.48 -1.75 -2.97; Zr 3.55 0.33 -0.48"}, "moving_most_across_the_top": "the guest", "at_the_end": {"neighbours": {"B": {"count": 5, "shortest_Å": 2.15, "mean_Å": 2.23}, "Zr": {"count": 3, "shortest_Å": 2.89, "mean_Å": 3.09}}, "charge_e": -0.69, "volume_Å³": 21.3, "moment_μB": 0.0}, "jump_Å": 2.05, "neighbours_left_behind": 6, "other_atoms_that_moved_over_1_Å": [], "band": [[0.0, 0.0], [0.1, 0.06], [0.2, 0.11], [0.6, 0.53], [1.2, 1.02], [1.7, 1.11], [1.9, 0.99], [2.0, 0.88]], "moved_with_spin": false, "rise_in_the_cell's_pressure_from_start_to_top_GPa": 0.1, "estimated_change_at_a_relaxed_volume_eV": {"barrier": 0.0}}}, {"hop": 3, "cell": 2, "between_sites_of": "Zr", "doubts": ["Some of these results are doubtful; see the notes after them."], "barrier_eV": {"r²SCAN": 0.99, "PBEsol": 1.14, "RPBE": 0.97}, "end_over_start_eV": {"r²SCAN": 0.92, "PBEsol": 1.13, "RPBE": 0.93}, "substitution_energy_eV": {"r²SCAN": 1.23, "PBEsol": 1.21, "RPBE": 1.17}, "binding_to_the_vacancy_eV": {"r²SCAN": 0.26, "PBEsol": 0.3, "RPBE": 0.28}, "activation_over_the_host's_own_atom_eV": {"r²SCAN": -0.81, "PBEsol": -0.86, "RPBE": -0.89}, "barrier_of_the_host's_own_atom_eV": {"r²SCAN": 1.54, "PBEsol": 1.71, "RPBE": 1.58}, "vacancy's_formation_energy_with_no_guest_eV": {"r²SCAN": 5.12, "PBEsol": 5.4, "RPBE": 4.78}, "log10_of_the_hop's_rate_per_s": {"100 °C": {"r²SCAN": -0.5, "PBEsol": -2.5, "RPBE": -0.3, "spread": 2.2}, "400 °C": {"r²SCAN": 5.7, "PBEsol": 4.6, "RPBE": 5.9, "spread": 1.3}}, "in_r²SCAN": {"with_no_vacancy": {"distance_from_the_site_Å": 0.6, "neighbours": {"B": {"count": 6, "shortest_Å": 2.16, "mean_Å": 2.31}, "Zr": {"count": 5, "shortest_Å": 2.86, "mean_Å": 3.01}}, "charge_e": -0.76, "volume_Å³": 18.9, "moment_μB": 0.0}, "at_the_start": {"neighbours": {"B": {"count": 7, "shortest_Å": 2.16, "mean_Å": 2.34}, "Zr": {"count": 4, "shortest_Å": 2.93, "mean_Å": 3.03}}, "charge_e": -0.63, "volume_Å³": 19.7, "moment_μB": 0.0, "atoms_near": "B -0.17 -2.13 -0.32; B 1.75 -0.10 -1.27; B -1.09 -1.60 1.13; B 1.03 0.51 2.03; B 0.90 1.36 -1.72; B -2.34 -0.45 0.57; B 0.17 1.95 1.76; Zr -0.20 -1.16 -2.68; Zr -1.32 0.27 2.69; Zr 2.59 1.52 0.47; Zr -2.61 1.26 -1.23; B -1.34 2.56 1.28; B -0.22 2.67 -1.78; B -0.99 3.13 -0.31; B 3.47 -0.45 -0.84"}, "at_the_top": {"neighbours": {"B": {"count": 5, "shortest_Å": 2.02, "mean_Å": 2.28}, "Zr": {"count": 3, "shortest_Å": 3.07, "mean_Å": 3.15}}, "charge_e": -0.56, "volume_Å³": 20.9, "moment_μB": 0.0, "atoms_near": "B 0.31 1.30 -1.52; B -1.82 -0.86 -0.44; B -0.39 -2.09 -0.86; B 2.05 0.86 -1.03; B -0.40 1.73 1.85; B 2.61 -0.78 -0.65; B -2.68 -0.36 0.99; B 1.26 1.37 2.41; Zr 1.18 2.81 0.35; Zr 1.28 -0.92 -2.75; Zr -1.65 0.14 -2.77; B 0.09 -3.32 0.30; B -2.05 -2.20 -1.51; B -0.53 2.65 -2.07; B 1.83 -0.29 2.96"}, "moving_most_across_the_top": "the guest", "at_the_end": {"neighbours": {"B": {"count": 5, "shortest_Å": 2.04, "mean_Å": 2.21}, "Zr": {"count": 4, "shortest_Å": 2.92, "mean_Å": 3.22}}, "charge_e": -0.59, "volume_Å³": 20.7, "moment_μB": 0.0}, "jump_Å": 2.27, "neighbours_left_behind": 7, "other_atoms_that_moved_over_1_Å": [], "band": [[0.0, 0.0], [0.3, 0.26], [0.8, 0.68], [1.3, 0.59], [1.5, 0.65], [1.9], [2.3, 0.78]], "moved_with_spin": false, "rise_in_the_cell's_pressure_from_start_to_top_GPa": 0.3, "estimated_change_at_a_relaxed_volume_eV": {"barrier": 0.02}}, "notes_on_the_results": {"doubts": ["The end lies under 0.05 eV below the top, on the band or in the single points, so the guest may fall straight back."]}}, {"hop": 4, "cell": 3, "between_sites_of": "Zr", "doubts": ["Some of these results are doubtful; see the notes after them."], "barrier_eV": {"r²SCAN": 1.35, "PBEsol": 1.33, "RPBE": 1.26}, "end_over_start_eV": {"r²SCAN": 0.11, "PBEsol": 0.2, "RPBE": 0.1}, "substitution_energy_eV": {"r²SCAN": 0.8, "PBEsol": 0.85, "RPBE": 0.77}, "binding_to_the_vacancy_eV": {"r²SCAN": -0.28, "PBEsol": -0.25, "RPBE": -0.22}, "activation_over_the_host's_own_atom_eV": {"r²SCAN": 0.77, "PBEsol": 0.84, "RPBE": 0.56}, "barrier_of_the_host's_own_atom_eV": {"r²SCAN": 0.85, "PBEsol": 0.74, "RPBE": 0.92}, "vacancy's_formation_energy_with_no_guest_eV": {"r²SCAN": 3.72, "PBEsol": 4.1, "RPBE": 3.45}, "log10_of_the_hop's_rate_per_s": {"100 °C": {"r²SCAN": -5.3, "PBEsol": -5.1, "RPBE": -4.1, "spread": 1.2}, "400 °C": {"r²SCAN": 3.1, "PBEsol": 3.2, "RPBE": 3.7, "spread": 0.6}}, "in_r²SCAN": {"with_no_vacancy": {"distance_from_the_site_Å": 0.6, "neighbours": {"B": {"count": 6, "shortest_Å": 2.15, "mean_Å": 2.3}, "Zr": {"count": 6, "shortest_Å": 2.88, "mean_Å": 3.12}}, "charge_e": -0.76, "volume_Å³": 19.5, "moment_μB": 0.0}, "at_the_start": {"neighbours": {"B": {"count": 6, "shortest_Å": 2.15, "mean_Å": 2.31}, "Zr": {"count": 5, "shortest_Å": 2.93, "mean_Å": 3.16}}, "charge_e": -0.53, "volume_Å³": 21.6, "moment_μB": 0.0, "atoms_near": "B -0.17 -0.16 2.14; B 1.44 0.21 -1.62; B -1.65 0.50 1.49; B 0.06 -0.76 -2.16; B -1.58 -0.16 -1.82; B 2.48 0.30 -0.30; B 0.63 -1.87 1.82; Zr 1.70 -2.23 -0.85; B -0.19 -2.84 0.75; Zr -0.23 1.85 -2.40; Zr -2.65 1.77 -0.35; B -3.08 -0.39 0.91; Zr 2.48 -0.15 2.16; Zr -1.38 -2.70 -1.37; B -1.87 2.21 1.94"}, "at_the_top": {"neighbours": {"B": {"count": 4, "shortest_Å": 2.19, "mean_Å": 2.35}, "Zr": {"count": 3, "shortest_Å": 2.99, "mean_Å": 3.1}}, "charge_e": -0.38, "volume_Å³": 23.2, "moment_μB": 0.0, "atoms_near": "B -1.73 -0.88 1.02; B -0.17 -1.54 1.60; B -1.85 0.84 1.39; B 1.21 -1.05 -1.94; B 2.36 -0.98 -0.71; B -1.53 2.33 0.32; Zr -2.81 0.46 -0.93; Zr -0.35 0.58 -2.92; B -1.52 2.38 -1.57; B -0.09 -2.03 -2.57; Zr 2.43 -1.47 1.70; B -1.75 -1.48 -2.45; B 3.43 0.09 0.13; B 0.38 -1.43 3.15; B 0.61 -3.20 1.32; B -3.08 -1.78 0.36"}, "moving_most_across_the_top": "the guest", "at_the_end": {"neighbours": {"B": {"count": 6, "shortest_Å": 2.16, "mean_Å": 2.25}, "Zr": {"count": 5, "shortest_Å": 2.85, "mean_Å": 3.11}}, "charge_e": -0.7, "volume_Å³": 21.6, "moment_μB": 0.0}, "jump_Å": 4.15, "neighbours_left_behind": 11, "other_atoms_that_moved_over_1_Å": [], "band": [[0.0, 0.0], [0.7, 0.69], [1.4, 1.41], [1.9, 1.15], [2.5, 1.24], [3.0, 1.05], [3.6, 0.84], [4.2, 0.09], [4.2, 0.17], [4.2, 0.35], [4.2, 0.17]], "band's_warnings": ["neb_end_point"], "other_bands'_tops_eV": ["1.41"], "moved_with_spin": false, "rise_in_the_cell's_pressure_from_start_to_top_GPa": -0.57, "estimated_change_at_a_relaxed_volume_eV": {"barrier": -0.02}}, "notes_on_the_results": {"doubts": ["At the end, the guest lies over 1 Å from its place in the hop of the host's own atom."]}}], "run_times": ["r²SCAN relaxations and elastic bands in our DFT code, for a hop into a vacancy, 4 runs (119 atoms): 21 to 36 s each on one H200.", "searches for lower electronic states, and single points in r²SCAN, PBEsol and RPBE, in our DFT code, 7 runs (119 to 120 atoms): 427 to 2,033 s each on 16 vCPUs (AMD EPYC).", "a search for paths on the learned potential PET-MAD-S 1.6, 4 runs (119 atoms): 714 to 984 s each on 4 vCPUs (AMD EPYC).", "r²SCAN relaxations and elastic bands in our DFT code, for a hop into a vacancy, 4 runs (119 atoms): 23 to 42 s each on one H100.", "searches for lower electronic states, and single points in r²SCAN, PBEsol and RPBE, in our DFT code, 8 runs (119 to 120 atoms): 24 to 65 s each on one H100.", "r²SCAN relaxations in our DFT code, of a guest on the host's site, 4 runs (120 atoms): 103 to 169 s each on 8 vCPUs (AMD EPYC 9755).", "r²SCAN relaxation of an element's crystal in our DFT code, 2 runs (1 to 2 atoms): 10 to 25 s each on 8 vCPUs (AMD EPYC).", "PBEsol relaxation of an element's crystal in our DFT code, 2 runs (1 to 2 atoms): 7 to 16 s each on 8 vCPUs (AMD EPYC).", "RPBE relaxation of an element's crystal in our DFT code, 2 runs (1 to 2 atoms): 7 to 18 s each on 8 vCPUs (AMD EPYC)."]}